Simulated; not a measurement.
{"formula": "Y3Rh2Si2", "space_group": "Pbcm", "property": "Bader charges", "method": {"name": "r²SCAN, with Bader's analysis of the density", "program": "our DFT code", "known_error": "In our tests on over 100 crystals, our DFT code's and VASP's mean charges of an element differed by 0.01 e in the median, and by about 0.3 e at most, in perchlorates, where our DFT code's match a calculation with all the electrons."}, "notes": ["Sites are numbered by element in the order of the structure's list, and are given only where an element's atoms differ by 0.05 e or more.", "A Bader charge is not an oxidation state: in a salt it's usually smaller, and in an alloy it also counts how the atoms share the space.", "Our own script averages the atoms' charges, and gives any maximum of the density on a bond between two like atoms of a non-metal or metalloid to those atoms.", "Electrons between the atoms, as in an electride, count as an atom's unless the density has a maximum there."], "caution": "The crystal's structure or ground state is in some doubt; see the notes after the results.", "values": {"mean_charges_e": {"Y": 1.6, "Rh": -1.56, "Si": -0.85}, "charges_of_unlike_sites_e": {"Si1": -0.26, "Si2": -1.43}, "mean_basin_volumes_Å3": {"Y": 16.3, "Rh": 24.1, "Si": 22.6}}, "structure": {"cell": {"a": 5.637, "b": 7.761, "c": 12.999}, "sites": [["Y", "4d", 0.1246, 0.2465, 0.25], ["Y", "8e", 0.3615, 0.6046, 0.1044], ["Rh", "8e", 0.1437, 0.5277, 0.5882], ["Si", "4c", 0.1039, 0.25, 0], ["Si", "4d", 0.3573, 0.8944, 0.25]], "relaxed_in": "r²SCAN", "starting_structure": "a calculated one from the Materials Project"}, "ground_state": {"method": "r²SCAN", "program": "our DFT code", "energy_above_hull_meV_per_atom": 0, "magnetic_order": "ferromagnetic"}, "notes_on_the_results": {"notes": ["The remaining notes are on the crystal's structure and ground state.", "DFT often gives a metal weak moments that the real one lacks, so this one's may not be real."]}, "run_times": {"this_property": ["Our DFT code, r²SCAN single point with Bader charges (28 atoms, 168 k-points, spin-polarised): 77 s on 16 vCPUs (AMD EPYC)."]}}